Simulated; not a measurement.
{"formula": "CaRh4O8", "space_group": "R-3m", "property": "electric field gradients and quadrupole couplings", "method": {"name": "r²SCAN", "program": "dft", "known_error": "In our tests on 74 crystals, 83 quadrupole couplings of various elements lay typically 10% from the measured ones, and within 25% four times in five, though small ones can be far off."}, "notes": ["The gradients are for atoms at rest. Vzz is the tensor's principal value of largest size. A coupling is the size of eQVzz/h, for the isotope's tabulated quadrupole moment Q (Stone, IAEA, INDC(NDS)-0833, 2021). A site's number counts its element's sites in the structure's order."], "caution": "Some of these results are doubtful; see the notes after them.", "values": {"sites": {"Ca": {"Vzz_1e21_V_per_m2": -1.24, "asymmetry": 0.0, "isotope": "43Ca", "quadrupole_coupling_size_MHz": 1.22, "highest_NQR_line_MHz": 0.262}, "Rh1": {"Vzz_1e21_V_per_m2": 8.28, "asymmetry": 0.0}, "Rh2": {"Vzz_1e21_V_per_m2": 6.68, "asymmetry": 0.9}, "O1": {"Vzz_1e21_V_per_m2": -1.78, "asymmetry": 0.0, "Vzz_axis": "along c", "isotope": "17O", "quadrupole_coupling_size_MHz": 1.1, "highest_NQR_line_MHz": 0.331}, "O2": {"Vzz_1e21_V_per_m2": -3.25, "asymmetry": 0.15, "Vzz_axis": "at 55° to its shortest bond (to Rh)", "isotope": "17O", "quadrupole_coupling_size_MHz": 2.01, "highest_NQR_line_MHz": 0.6}}}, "structure": {"cell": {"a": 6.118, "c": 15.831}, "sites": [["Ca", "3a", 0, 0, 0], ["Rh", "3b", 0, 0, 0.5], ["Rh", "9d", 0.5, 0, 0.5], ["O", "6c", 0, 0, 0.2227], ["O", "18h", 0.1664, 0.8336, 0.103]], "relaxed_in": "r²SCAN", "starting_structure": "a calculated one from the Alexandria database"}, "ground_state": {"method": "r²SCAN", "program": "dft", "energy_above_hull_meV_per_atom": 85, "magnetic_order": "none"}, "notes_on_the_results": {"notes": ["By Löwdin's projections, O1's p orbital along the axis of Vzz holds 1.63 electrons, and the two across it 1.59 each on average; O2's p orbital along the axis of Vzz holds 1.68 electrons, and the two across it 1.60 each on average. These counts move charge from anions to cations, so they compare only between sites with like neighbours, and to about 0.03 electron. In our tests an imbalance of under 0.2 electron followed the gradient poorly.", "At Ca, Rh1 and Rh2, a coarser mesh of k-points may change the gradient by up to a quarter, or by 0.04 × 10²¹ V/m² where it is small.", "Where the asymmetry is near 1, Vzz's sign and axis say little."]}, "run_times": {"this_property": ["r²SCAN single point with electric field gradients (13 atoms, 11×11×11 k-mesh): 11 s on 16 vCPUs (AMD EPYC).", "r²SCAN single point with electric field gradients (13 atoms, 8×8×8 k-mesh): 17 s on 4 vCPUs (AMD EPYC).", "r²SCAN single point (13 atoms, 8×8×8 k-mesh): 25 s on 4 vCPUs (AMD EPYC).", "Together these used 5.7 vCPU-minutes."]}}